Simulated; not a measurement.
{"formula": "Cu2O", "space_group": "P2_1/m", "property": "electric field gradients and quadrupole couplings", "method": {"name": "r²SCAN", "program": "dft", "known_error": "In our tests on 74 crystals, 83 quadrupole couplings of various elements lay typically 10% from the measured ones, and within 25% four times in five, though small ones can be far off."}, "notes": ["The gradients are for atoms at rest. Vzz is the tensor's principal value of largest size. A coupling is the size of eQVzz/h, for the isotope's tabulated quadrupole moment Q (Stone, IAEA, INDC(NDS)-0833, 2021). A site's number counts its element's sites in the structure's order.", "The remaining notes are on the crystal's structure and ground state.", "r²SCAN binds monovalent Cu in oxides too weakly against divalent Cu and the metal, by about 0.1 eV for each Cu atom in our test against measurement. So it makes Cu₂O unstable against CuO and Cu, though the real one is stable.", "r²SCAN puts Cu's and Ag's filled d levels too high, so such a compound's gap is typically 0.8 to 1.5 eV too narrow, and can close."], "caution": "Some of these results are doubtful; see the notes after them.", "structure": {"cell": {"a": 3.211, "b": 5.191, "c": 4.547, "beta": 99.09}, "sites": [["Cu", "2a", 0, 0, 0], ["Cu", "2d", 0.5, 0, 0.5], ["O", "2e", 0.1433, 0.25, 0.2929]], "relaxed_in": "r²SCAN", "starting_structure": "a calculated one from the Open Quantum Materials Database"}, "values": {"sites": {"Cu1": {"Vzz_1e21_V_per_m2": -5.28, "asymmetry": 0.14, "Vzz_axis": "towards a neighbouring O", "isotope": "63Cu", "quadrupole_coupling_size_MHz": 28.1, "highest_NQR_line_MHz": 14.1}, "Cu2": {"Vzz_1e21_V_per_m2": 5.75, "asymmetry": 0.78, "Vzz_axis": "at 88° to its shortest bond (to O)", "isotope": "63Cu", "quadrupole_coupling_size_MHz": 30.6, "highest_NQR_line_MHz": 16.7}, "O": {"Vzz_1e21_V_per_m2": -8.33, "asymmetry": 0.08, "isotope": "17O", "quadrupole_coupling_size_MHz": 5.16, "highest_NQR_line_MHz": 1.55}}}, "ground_state": {"method": "r²SCAN", "program": "dft", "energy_above_hull_meV_per_atom": 162, "magnetic_order": "none"}, "notes_on_the_results": {"notes": ["By Löwdin's projections, Cu1's d orbitals hold 9.68 electrons, and dxy + dx²−y² − (dxz + dyz)/2 − dz² is +0.27, with z along the axis of Vzz; Cu2's d orbitals hold 9.69 electrons, and dxy + dx²−y² − (dxz + dyz)/2 − dz² is −0.07, with z along the axis of Vzz. These counts move charge from anions to cations, so they compare only between sites with like neighbours, and to about 0.03 electron. A positive imbalance makes Vzz more positive, but uneven p orbitals, which aren't counted, often outweigh it.", "At O, a coarser mesh of k-points may change the gradient by up to a quarter, or by 0.04 × 10²¹ V/m² where it is small.", "The remaining notes are on the crystal's structure and ground state.", "The crystal's relaxation began in space group P2_1 with 6 atoms in the primitive cell, and ended within 0.03 Å of the higher symmetry of space group P2_1/m.", "Another structure of this formula, a measured one (COD 9007497) in space group Pn-3m, lies 136 meV per atom below the crystal."]}, "run_times": {"this_property": ["r²SCAN single point with electric field gradients, 2 runs (6 atoms): 23 s (2,520 k-points) and 44 s (5,320 k-points) on 16 vCPUs (AMD EPYC).", "r²SCAN single point (6 atoms, 1,200 k-points): 37 s on 4 vCPUs (AMD EPYC).", "Together these used 20 vCPU-minutes."]}}